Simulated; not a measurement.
{"formula": "CaMnRuO6", "space_group": "P312", "property": "magnetic ground state among collinear orders", "method": {"name": "r²SCAN+U (U = 1.7 eV on Mn)", "program": "dft", "known_error": "On oxides and halides with a U in our tests, it told rightly whether a magnet has a net moment or is an antiferromagnet in 158 of 184, missed measured ordered moments by 0.3 μB on average, and gave an order to 10 of 11 that really have none. Its competing phases and elements may have used one too. Put on one zero, their energies agreed within 0.13 meV per atom in nine of ten, but about one magnetic run in fifty ended in another state."}, "notes": ["The moments are spins alone, and a site's is that within a sphere whose radius is about 0.4 of its atom's shortest bond. That holds only a third to three quarters of a 4d or 5d ion's spin."], "caution": "Some of these results are doubtful; see the notes after them.", "structure": {"cell": {"a": 5.021, "c": 4.993}, "sites": [["Ca", "1a", 0, 0, 0], ["Mn", "1d", "1/3", "2/3", 0.5], ["Ru", "1f", "2/3", "1/3", 0.5], ["O", "6l", 0.0036, 0.3747, 0.7088]], "relaxed_in": "r²SCAN+U (U = 1.7 eV on Mn)", "starting_structure": "a calculated one from the Alexandria database"}, "values": {"magnetic_order": "ferrimagnetic", "kind_of_order_is_decided_in_this_method": false, "net_moment_μB_per_formula_unit": 1.0, "magnetisation_T": 0.11, "site_moments_μB": {"Mn": 2.53, "Ru": -1.06, "O": -0.06}, "spin_polarisation_at_fermi_level_percent": -100, "whole_band_gap_of_the_insulating_spin_eV": 1.44, "list_of_orders": [{"order": "the ground state's order (spins opposed in all of the Mn–Ru pairs at 2.89 Å and none of the Mn–Mn pairs at 5.04 Å)", "energy_meV_per_magnetic_atom": -45}, {"order": "spins opposed in all of the Mn–Ru pairs at 2.89 Å and all of the Mn–Mn pairs at 5.04 Å", "energy_meV_per_magnetic_atom": -42}, {"order": "spins opposed in 2/3 of the Mn–Ru pairs at 2.89 Å and none of the Mn–Mn pairs at 5.04 Å", "energy_meV_per_magnetic_atom": -34}, {"order": "parallel spins", "energy_meV_per_magnetic_atom": 0}]}, "ground_state": {"method": "r²SCAN+U", "program": "dft", "energy_above_hull_meV_per_atom": 35}, "notes_on_the_results": {"notes": ["By their coarse meshes of k-points, the list's energies can be several meV off.", "The polarisation is averaged over about 0.1 eV, and is negative since it favours the minority spin.", "The magnetic order is undecided, since the lowest states are too close to rank with confidence. One of them has opposed spins and no net moment, and the values are for another. Spins are opposed in all of the Mn–Ru pairs at 2.90 Å.", "This is the lowest state found from 18 collinear starts. The list's distances and energies, per Mn or Ru atom, are from rougher runs with fewer k-points, on the structure relaxed from parallel spins. With the two compared states relaxed and with the full k-points, this state lies 47 meV per Mn or Ru atom below parallel spins. The list leaves out further states, from −34 up.", "The Ru ions lie on a symmetry axis and, by a rough count from the net moment, may have their d level partly filled. Uniform strains that split it led to no clearly lower state, but no run started from a Jahn–Teller distortion that alternates from ion to ion. So r²SCAN+U could have missed a gap that needs such a distortion, or an order of the orbitals or charges.", "The electrons with a U may settle in several states, and this is the lowest that a search found in this cell.", "It is a half-metal, with its gap in the majority spin.", "The crystal comes out as a metal with its U, which suits insulators: a U favours moments, and an order of charges or orbitals that would open a gap can be missed.", "The ground state leaves out spin–orbit coupling, which is strong on Ru, and can change or remove the moments, and with them the order and any gap."]}}